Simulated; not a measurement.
{"material": "amorphous Hf₀.₈Si₀.₂O₂ on Si", "family": "amorphous insulators on silicon, germanium and other cubic channels", "design": {"channel": "Si", "host": "Hf", "guest": "Si", "share": 0.2, "nitrogen": 0}, "what": "one cell of amorphous Hf₀.₈Si₀.₂O₂", "formula": "Hf28O70Si7", "method": "Quenched from the melt with the learned potential PET-MAD, which also gave the vibrations, and relaxed with its cell in r²SCAN (our DFT code). The gap with vibrations is from one snapshot, so its difference from the gap at rest is noisy. A gap is at Γ. It passes over one filled level for every 20 anions, and up to as many empty ones that are spread over fewer than ten atoms. The optical permittivity is from r²SCAN in VASP.", "check_against_measurements": {"summary": "This method failed its check, against internal photoemission from one group on 12 channels and photoemission from seven groups on silicon. Between channels, a change in the insulator's conduction edge over the channel's valence edge was 0.68 eV off (root mean square), where 0.5 was allowed and predicting no change gives 0.70. A change of insulator was 0.69 eV off for electrons, against 0.64, and 0.87 for holes, against 0.92. Without silica, both were about twice as far off as predicting no change. Against internal photoemission, the conduction edges of insulators other than silica lay 0.5 eV too low on silicon, on average, and 0.5 eV too high on germanium. Barriers for holes were 0.7 eV too high on average, and Al₂O₃'s and HfO₂'s on silicon 0.9 to 2.3 eV too high. Nine of the alloy channels weren't compared, SiGe among them. The channel's gap, which the barrier for electrons subtracts, is unchecked, as are the density, the permittivity and the bonds.", "properties": {}}, "caveats": ["By our own rule, a cell is partly crystallised if its cations' strongest Bragg peak is over half a perfect crystal's. Glassy ones have 0.15 to 0.4 of it, and some lie between.", "The hybrid's gaps of these glasses can miss those of real films by about 2 eV either way. Silica's is 9.9 eV against a measured 8.9 (Afanas'ev and Stesmans, 2000)."], "quench_ps": 13.8, "partly_crystallised": false, "density_g_cm3": 6.947, "optical_permittivity_zz": 3.291, "gap_ev": {"r2scan": 4.619, "hse06": 5.757, "dielectric_dependent_pbe0": 7.048, "dielectric_dependent_pbe0_with_vibrations": 6.89}, "cations": {"Hf": {"anions_around": 6.107, "median_bond_angstrom": 2.1}, "Si": {"anions_around": 4.0, "median_bond_angstrom": 1.634}}, "largest_force_left_ev_angstrom": 0.066, "structure_from_learned_potential": {"lattice_angstrom": [[11.527, 0.0, 0.0], [0.0, 11.527, 0.0], [0.0, 0.0, 11.527]], "sites_fractional": [["Hf", 0.0166, 0.8173, 0.2953], ["O", 0.2844, 0.2463, 0.9148], ["O", 0.4124, 0.7406, 0.727], ["Hf", 0.838, 0.5115, 0.6904], ["O", 0.7824, 0.0839, 0.1187], ["O", 0.53, 0.1091, 0.3782], ["O", 0.2724, 0.0129, 0.2526], ["O", 0.1198, 0.8805, 0.8734], ["O", 0.8072, 0.5987, 0.0666], ["O", 0.2183, 0.6194, 0.168], ["O", 0.7068, 0.9807, 0.2879], ["O", 0.4947, 0.9684, 0.1903], ["O", 0.8586, 0.2872, 0.4806], ["O", 0.2669, 0.6138, 0.565], ["Si", 0.1997, 0.5881, 0.3056], ["Hf", 0.4811, 0.7959, 0.5645], ["Si", 0.5127, 0.454, 0.9366], ["O", 0.1699, 0.7244, 0.3519], ["Hf", 0.9954, 0.2781, 0.5818], ["Hf", 0.7111, 0.3451, 0.4199], ["O", 0.7126, 0.2009, 0.7851], ["Hf", 0.5768, 0.3026, 0.6993], ["Hf", 0.1714, 0.7876, 0.5274], ["O", 0.5181, 0.384, 0.4138], ["O", 0.8513, 0.8055, 0.6842], ["O", 0.4274, 0.3926, 0.6525], ["O", 0.327, 0.1229, 0.492], ["Hf", 0.2825, 0.7953, 0.8269], ["O", 0.4261, 0.1888, 0.7088], ["O", 0.9774, 0.4589, 0.5706], ["O", 0.8868, 0.1447, 0.894], ["O", 0.6858, 0.9621, 0.8745], ["Hf", 0.7239, 0.8067, 0.814], ["Hf", 0.5848, 0.8345, 0.2893], ["O", 0.2538, 0.7008, 0.9636], ["Si", 0.229, 0.737, 0.095], ["O", 0.9066, 0.8451, 0.4318], ["O", 0.3436, 0.0648, 0.0407], ["O", 0.517, 0.3222, 0.8746], ["Hf", 0.2198, 0.0791, 0.904], ["Hf", 0.0088, 0.9103, 0.0097], ["O", 0.9244, 0.673, 0.2846], ["Hf", 0.0041, 0.782, 0.7565], ["Hf", 0.1969, 0.0991, 0.3818], ["Hf", 0.608, 0.1227, 0.2125], ["Si", 0.8354, 0.012, 0.2326], ["O", 0.1029, 0.806, 0.1184], ["Hf", 0.4795, 0.5642, 0.3819], ["O", 0.584, 0.1618, 0.0338], ["O", 0.2069, 0.1381, 0.7356], ["Si", 0.8571, 0.2025, 0.7694], ["Hf", 0.398, 0.5637, 0.687], ["Hf", 0.955, 0.0016, 0.511], ["Hf", 0.2881, 0.3083, 0.7387], ["O", 0.7812, 0.9873, 0.5469], ["O", 0.9134, 0.9076, 0.1706], ["O", 0.6437, 0.4839, 0.9746], ["O", 0.8155, 0.6182, 0.5547], ["O", 0.0853, 0.0608, 0.0077], ["O", 0.9036, 0.3337, 0.7401], ["O", 0.0664, 0.1439, 0.4915], ["O", 0.4703, 0.546, 0.8438], ["O", 0.3189, 0.8812, 0.5653], ["O", 0.7979, 0.4842, 0.3527], ["O", 0.7835, 0.6006, 0.8283], ["O", 0.6357, 0.785, 0.6616], ["O", 0.3198, 0.5271, 0.3409], ["O", 0.6609, 0.7607, 0.1642], ["Hf", 0.1267, 0.5391, 0.6471], ["O", 0.9189, 0.0589, 0.3326], ["O", 0.0548, 0.8969, 0.6218], ["O", 0.6023, 0.8825, 0.4645], ["O", 0.0909, 0.5102, 0.3462], ["O", 0.8986, 0.8339, 0.8986], ["O", 0.2515, 0.2497, 0.3259], ["O", 0.4322, 0.4159, 0.0458], ["O", 0.9967, 0.6012, 0.7527], ["O", 0.6984, 0.2461, 0.2863], ["O", 0.3267, 0.8377, 0.1186], ["O", 0.9217, 0.1326, 0.6638], ["O", 0.6468, 0.7185, 0.9369], ["O", 0.456, 0.2254, 0.2022], ["O", 0.7051, 0.7209, 0.3756], ["Hf", 0.7606, 0.7917, 0.5261], ["Hf", 0.4166, 0.248, 0.3714], ["O", 0.6323, 0.2242, 0.552], ["O", 0.505, 0.6155, 0.5523], ["O", 0.5883, 0.55, 0.2549], ["O", 0.5104, 0.9877, 0.631], ["Hf", 0.4271, 0.2458, 0.0256], ["O", 0.3286, 0.964, 0.818], ["Hf", 0.6233, 0.052, 0.5193], ["Hf", 0.7431, 0.6218, 0.2283], ["Si", 0.7214, 0.6006, 0.9576], ["Hf", 0.725, 0.1039, 0.9463], ["O", 0.4557, 0.746, 0.3764], ["O", 0.1729, 0.7311, 0.7122], ["O", 0.1098, 0.929, 0.4101], ["O", 0.0444, 0.6667, 0.5333], ["Hf", 0.3461, 0.0452, 0.6528], ["O", 0.6886, 0.4264, 0.6571], ["O", 0.2524, 0.4867, 0.7654], ["Si", 0.3576, 0.9725, 0.1514], ["Hf", 0.9422, 0.5618, 0.4241], ["O", 0.1567, 0.3488, 0.6275]]}, "structure_after_r2scan": {"lattice_angstrom": [[11.532, 0.013, 0.061], [0.013, 11.416, 0.322], [0.061, 0.322, 11.475]], "sites_fractional": [["Hf", 0.0171, 0.8153, 0.2981], ["O", 0.2833, 0.2396, 0.9054], ["O", 0.4076, 0.7374, 0.7257], ["Hf", 0.8417, 0.5054, 0.7053], ["O", 0.7739, 0.0799, 0.1173], ["O", 0.5264, 0.1274, 0.3748], ["O", 0.2794, 0.0159, 0.2588], ["O", 0.1179, 0.8881, 0.8737], ["O", 0.8047, 0.581, 0.0734], ["O", 0.2116, 0.6153, 0.1756], ["O", 0.7035, 0.9962, 0.3047], ["O", 0.4969, 0.9655, 0.1944], ["O", 0.8826, 0.3384, 0.4654], ["O", 0.2681, 0.6227, 0.5686], ["Si", 0.1987, 0.5852, 0.3163], ["Hf", 0.4757, 0.8028, 0.5623], ["Si", 0.5149, 0.4469, 0.9303], ["O", 0.1715, 0.7237, 0.3538], ["Hf", 0.0028, 0.2808, 0.5839], ["Hf", 0.713, 0.3424, 0.404], ["O", 0.7145, 0.1868, 0.7875], ["Hf", 0.5822, 0.2937, 0.6958], ["Hf", 0.167, 0.787, 0.5279], ["O", 0.5327, 0.3976, 0.3906], ["O", 0.8471, 0.7881, 0.6895], ["O", 0.4347, 0.3911, 0.643], ["O", 0.3238, 0.138, 0.486], ["Hf", 0.2797, 0.7943, 0.8234], ["O", 0.4316, 0.1827, 0.706], ["O", 0.9826, 0.461, 0.596], ["O", 0.8839, 0.0984, 0.8871], ["O", 0.6656, 0.9443, 0.8761], ["Hf", 0.7169, 0.7925, 0.8181], ["Hf", 0.5908, 0.8245, 0.2873], ["O", 0.2562, 0.706, 0.9701], ["Si", 0.2242, 0.738, 0.1008], ["O", 0.9009, 0.8482, 0.4274], ["O", 0.3433, 0.0573, 0.0399], ["O", 0.5167, 0.3169, 0.8684], ["Hf", 0.221, 0.0712, 0.9], ["Hf", 0.0009, 0.9215, 0.0058], ["O", 0.9263, 0.6677, 0.2936], ["Hf", 0.9984, 0.7804, 0.7643], ["Hf", 0.1965, 0.1082, 0.3757], ["Hf", 0.6058, 0.1274, 0.2079], ["Si", 0.8324, 0.0191, 0.2387], ["O", 0.0977, 0.808, 0.1159], ["Hf", 0.4824, 0.5817, 0.3799], ["O", 0.5774, 0.1518, 0.0266], ["O", 0.2079, 0.1358, 0.7284], ["Si", 0.8586, 0.1811, 0.7695], ["Hf", 0.4033, 0.5615, 0.6839], ["Hf", 0.9524, 0.0035, 0.506], ["Hf", 0.2937, 0.3046, 0.7317], ["O", 0.7807, 0.9801, 0.5514], ["O", 0.925, 0.9259, 0.18], ["O", 0.6425, 0.4648, 0.9829], ["O", 0.8167, 0.6053, 0.5591], ["O", 0.0884, 0.0665, 0.0068], ["O", 0.9089, 0.3149, 0.7492], ["O", 0.0654, 0.1506, 0.4858], ["O", 0.4869, 0.5463, 0.8341], ["O", 0.3109, 0.8874, 0.5677], ["O", 0.7777, 0.4954, 0.3421], ["O", 0.7791, 0.5975, 0.8371], ["O", 0.6314, 0.7823, 0.6645], ["O", 0.3235, 0.5281, 0.3519], ["O", 0.7198, 0.8066, 0.1748], ["Hf", 0.1276, 0.5438, 0.657], ["O", 0.9082, 0.0774, 0.3362], ["O", 0.0465, 0.8938, 0.6215], ["O", 0.6034, 0.8799, 0.458], ["O", 0.0921, 0.5033, 0.3628], ["O", 0.8932, 0.8325, 0.9021], ["O", 0.25, 0.2586, 0.3079], ["O", 0.4223, 0.4109, 0.0323], ["O", 0.9965, 0.5972, 0.7672], ["O", 0.7057, 0.2502, 0.2715], ["O", 0.3232, 0.8329, 0.1337], ["O", 0.9166, 0.1285, 0.6526], ["O", 0.6417, 0.7047, 0.9532], ["O", 0.4558, 0.232, 0.1932], ["O", 0.7018, 0.7122, 0.3874], ["Hf", 0.7598, 0.7844, 0.5301], ["Hf", 0.413, 0.2646, 0.3581], ["O", 0.6515, 0.2247, 0.5455], ["O", 0.5094, 0.6178, 0.5501], ["O", 0.5722, 0.6372, 0.2385], ["O", 0.5098, 0.9885, 0.6129], ["Hf", 0.4215, 0.2387, 0.0174], ["O", 0.3331, 0.9604, 0.8145], ["Hf", 0.6301, 0.0497, 0.5012], ["Hf", 0.7582, 0.6432, 0.225], ["Si", 0.7168, 0.585, 0.9667], ["Hf", 0.714, 0.0809, 0.9449], ["O", 0.4436, 0.7586, 0.3864], ["O", 0.1663, 0.7283, 0.7168], ["O", 0.1046, 0.9323, 0.4057], ["O", 0.0433, 0.6624, 0.5324], ["Hf", 0.3471, 0.0466, 0.6464], ["O", 0.6917, 0.4225, 0.6819], ["O", 0.2602, 0.4792, 0.7662], ["Si", 0.3591, 0.9674, 0.1578], ["Hf", 0.9326, 0.5356, 0.4327], ["O", 0.1617, 0.3501, 0.6232]]}, "run_times": ["r²SCAN and HSE06 on the channel's crystal in our DFT code (8 atoms): 26 s on 16 vCPUs (Intel Xeon).", "melt, quench and vibrations of the glass with PET-MAD, 6 runs (105 atoms): 2,193 to 2,435 s each on 4 vCPUs (AMD EPYC).", "r²SCAN relaxation of the glass in our DFT code, 6 runs (105 atoms): 224 to 977 s each on 16 vCPUs (AMD EPYC, Intel Xeon).", "levels of the glass in our DFT code, once with HSE06 and twice with dielectric-dependent PBE0, 6 runs (105 atoms): 405 to 776 s each on 16 vCPUs (AMD EPYC, Intel Xeon).", "melt and quench of the insulator on the channel with PET-MAD, 10 runs (224 atoms): 800 to 1,470 s each on 16 vCPUs (AMD EPYC, Intel Xeon).", "r²SCAN relaxation of the stack in our DFT code, 10 runs (224 atoms): 174 to 347 s each on 16 vCPUs (AMD EPYC, Intel Xeon)."]}